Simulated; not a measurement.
{"subject": "Diffusion of one Sn adatom on Pt(111)", "series": ["Adatoms on Pt(111), in which the adatom changes", "Sn adatoms on metals' close-packed faces, in which the substrate's metal changes"], "substrate": "The cell has Pt₆₄ and one adatom, in 11.10 × 11.10 Å at 60°, and is 22.3 Å high. It was cut from the fcc crystal (a = 3.926 Å in r²SCAN+rVV10), with close-packed rows along x, and its lowest 32 atoms are held. The clean slab was relaxed in each semilocal method, also from one random shake, which found nothing lower by over 0.02 eV. No other reconstruction was tried, whatever the real face does.", "method": {"r²SCAN+rVV10": "Plane-wave PAW in the DFT code, with a cutoff of 570 eV (the middle of a smooth one), 3 × 3 k-points centred on Γ, Gaussian smearing of 0.15 eV extrapolated to zero, and a dipole correction. Sites and saddles were run without spin, unless a test of each found a lower magnetic state. Each site and saddle is converged to 0.03 eV/Å on DFT's own forces, and each saddle's DFT curvature along its path is negative or nearly zero, unless a doubt says otherwise. Forces had an SCF tolerance of 1e-6 eV an atom, which is looser than the default. Each energy had the default, and the program's search for lower electronic states.", "PBEsol": "Converged in the same way at its own lattice constant (-0.2%), with a cutoff of 420 eV. Its points began at r²SCAN+rVV10's, and it had no search of its own for other sites or paths.", "RPBE": "Converged in the same way at its own lattice constant (+1.7%), with a cutoff of 420 eV. Its points began at r²SCAN+rVV10's, and it had no search of its own for other sites or paths.", "search": "The learned potential PET-MAD-S v1.6.0 and then PET-OMAD-S v1.0.0, corrected to this case's 9 r²SCAN+rVV10 points, proposed the structures. From 6 unlike places it found 2 sites and traced 1 path between sites, and 4 exchanges with one surface atom, of which DFT followed the lowest if it came within about 0.6 eV of the hops. Every energy here is DFT's, but which sites a saddle joins, and the stability of each point in other directions, rest on that corrected potential. An exchange that DFT didn't follow can still end far below the adatom's lowest site.", "left_out": "The energies have no zero-point or thermal part, and no spin–orbit coupling. The cell is neutral, and the surface has no defects but those named."}, "known_errors": ["Against 87 measured barriers on flat faces, mostly of metals, r²SCAN+rVV10's median error is 26% (0.08 eV), more often too high than too low, which misses our mark of 20%. Between cases that share an adatom or a substrate and differ by over 0.1 eV, it has the right order in 169 of 186 pairs, with a mean error of 47% of the mean difference. The measurements have errors too, and those of different laboratories sometimes differ severalfold. On the 67 that all three have, the median errors are 25% in r²SCAN+rVV10, 26% in PBEsol and 19% in RPBE.", "Against 26 measured adsorption energies of metal atoms, nearly all on metals, r²SCAN+rVV10's median error is 26% (0.53 eV; always guessing the measured median gives 15%), and it binds too strongly in 21. That misses our mark of 10%.", "A harder search from other starts, begun on another potential, was made for 24 random cases of this sort. It changed none of 31 barriers by over 0.03 eV, and 2 more had a value in only one of the searches. Rearranged structures are only met by chance, and it met one over 0.1 eV below the usual search's lowest in 1 of those cases. In one its lowest site was 1.6 eV (20%) higher.", "In 15 random cases on flat metals, two more layers with a finer k-mesh and more vacuum changed barriers by a mean of 0.01 eV (2% of their mean size) and at most 0.03 eV, and adsorption energies by a mean of 0.04 eV (1% or less of their mean size) and at most 0.14 eV. In 1 case the larger cell gave no barrier. In one more the two cells' lowest sites were unlike structures, 2.8 eV apart.", "In 11 random cases on flat metals, a wider cell changed barriers by a mean of 0.01 eV (3% of their mean size) and at most 0.07 eV, and adsorption energies by a mean of 0.04 eV (1% of their mean size) and at most 0.11 eV. In one more the two cells' lowest sites were unlike structures, 1.1 eV apart."], "meanings": "An adsorption energy is from the clean slab and the free atom, and is negative where the atom binds. A barrier for hopping is the highest saddle on the lowest route that was found from the adatom's lowest site to a copy of it, less that site's energy. A structure counts as rearranged, and not as a site, if an atom of the slab has left its place, or if the adatom lies over 2 Å below where it would touch the slab from above (by covalent radii).", "doubts": ["Some of these results are doubtful; see the notes after them."], "energies_eV": {"barrier for hopping, in the easiest direction": {"r²SCAN+rVV10": 0.19, "PBEsol": 0.177, "RPBE": 0.161}, "adsorption energy": {"r²SCAN+rVV10": -5.444, "PBEsol": -5.407, "RPBE": -4.514}}, "agreement_between_methods": ["The barrier for hopping spans 0.029 eV among these 3 methods, or 16% of their mean size.", "The adsorption energy spans 0.930 eV among these 3 methods, or 18% of their mean size.", "They agree on the sign of each energy that more than one of them gives."], "rates_per_second": {"about": "At 25, 100, 250 and 400 °C, for crossing one copy of that saddle from the site that its barrier counts from, by transition-state theory with no tunnelling or recrossing. Every method takes r²SCAN+rVV10's prefactors, which treat the adatom alone, on a held slab, as a quantum harmonic oscillator. The prefactors haven't been checked against measurements, and an error of 0.1 eV in a barrier changes a rate 49-fold at 25 °C and 5.6-fold at 400 °C.", "hopping, in the easiest direction": {"prefactor": "1.8e12, 1.8e12, 1.8e12, 1.8e12 (from vibrations of 2.4, 2.4 and 5.1 THz at the site, and 3.1 and 5.2 THz across the saddle)", "note": "The barrier is under 3 kT from 400 °C in RPBE. The motion is then no longer by separate hops, and the rate is only a scale.", "r²SCAN+rVV10": "1.1e9, 4.8e9, 2.6e10, 6.7e10", "PBEsol": "1.8e9, 7.2e9, 3.5e10, 8.4e10", "RPBE": "3.4e9, 1.2e10, 5.0e10, 1.1e11", "fastest_over_slowest": "3.1, 2.5, 1.9, 1.6"}}, "routes_in_r²SCAN+rVV10": {"barrier for hopping, in the easiest direction": "Routes of this height span the whole plane. On the corrected potential one of them has 2 moves, of 1.6 and 1.6 Å, and advances by (2.8, 0.0) Å."}, "sites_and_saddles_in_r²SCAN+rVV10": {"lowest site": {"place": "an hcp hollow (above an atom of the second layer)", "nearest_neighbours_A": "3 Pt at 2.64", "height_over_the_clean_slab's_outermost_atom_A": 2.13, "most_displaced_atom_of_the_slab": "Pt, by 0.10 Å", "adatom's_Bader_charge_e": 0.83, "adatom's_Hirshfeld_moment_muB": 0.0, "change_in_the_work_function_eV": -0.53, "atoms_around_the_adatom_A": "Sn 0.00 0.00 0.00; Pt -1.43 0.83 -2.05; Pt 1.43 0.83 -2.05; Pt 0.00 -1.66 -2.05; Pt -2.79 -1.61 -2.13; Pt 0.00 3.22 -2.13; Pt 2.79 -1.61 -2.13"}, "saddle of the hop": {"energy_over_the_lowest_site_eV": 0.19, "place": "a bridge", "nearest_neighbours_A": "2 Pt at 2.57", "height_over_the_clean_slab's_outermost_atom_A": 2.13, "most_displaced_atom_of_the_slab": "Pt, by 0.11 Å", "adatom's_Bader_charge_e": 0.82, "adatom's_Hirshfeld_moment_muB": 0.0, "change_in_the_work_function_eV": -0.54, "adatom's_rough_share_of_the_motion_along_the_path": 0.91, "atoms_around_the_adatom_A": "Sn 0.00 0.00 0.00; Pt -0.75 1.27 -2.11; Pt 0.73 -1.29 -2.10; Pt -2.06 -1.19 -2.03; Pt 2.07 1.19 -2.04; Pt 0.70 3.63 -2.14; Pt 3.49 -1.21 -2.14; Pt -3.50 1.21 -2.13; Pt -0.70 -3.64 -2.13"}, "other site 1": {"energy_over_the_lowest_site_eV": 0.002, "place": "an fcc hollow (above no atom of the second layer)", "nearest_neighbours_A": "3 Pt at 2.64", "height_over_the_clean_slab's_outermost_atom_A": 2.15, "most_displaced_atom_of_the_slab": "Pt, by 0.10 Å", "adatom's_Bader_charge_e": 0.83, "adatom's_Hirshfeld_moment_muB": 0.0, "change_in_the_work_function_eV": -0.53, "atoms_around_the_adatom_A": "Sn 0.00 0.00 0.00; Pt 0.00 1.64 -2.06; Pt 1.42 -0.83 -2.06; Pt -1.43 -0.82 -2.06; Pt 2.80 1.61 -2.14; Pt -2.80 1.61 -2.13; Pt 0.00 -3.23 -2.13"}}, "clean_surface": {"work_function_eV": {"r²SCAN+rVV10": 5.83, "PBEsol": 5.81, "RPBE": 5.55}, "top_layer's_d_band_centre_from_the_Fermi_level_eV": {"r²SCAN+rVV10": {"Pt": -2.36}}}, "free_atom": {"moment_muB": {"r²SCAN+rVV10": 2.0, "PBEsol": 2.0, "RPBE": 2.0}, "has_fractional_occupations_in": ["PBEsol"]}, "notes_on_the_results": {"doubts": ["For the lowest site, saddle of the hop, other site 1 and clean slab, the program warned in r²SCAN+rVV10 that it couldn't rule out a lower magnetic state."]}, "run_times": ["r²SCAN+rVV10 relaxation of a bulk metal in the DFT code (1 atoms): 10 s on 8 vCPUs (AMD EPYC).", "r²SCAN+rVV10 relaxation of a clean slab (64 atoms): 1,161 s on 16 vCPUs (AMD EPYC).", "search for sites and paths on the learned potential PET-MAD-S v1.6.0 (65 atoms): 187 s on 8 vCPUs (AMD EPYC).", "r²SCAN+rVV10 single points that steer the search in the DFT code, 2 runs (65 atoms): 10 to 21 s each on one H100.", "search for sites and paths on the learned potential PET-OMAD-S v1.0.0, corrected to the DFT points so far, 2 runs (65 atoms): 90 to 157 s each on 8 vCPUs (AMD EPYC).", "r²SCAN+rVV10 points that settle a minimum, and its search for lower states, in the DFT code, 2 runs (65 atoms): 73 to 89 s each on one H100.", "r²SCAN+rVV10 points that settle a saddle, and its search for lower states, in the DFT code (65 atoms): 74 s on one H100.", "r²SCAN+rVV10 single point of a clean slab, with the search for lower states, in the DFT code (64 atoms): 1,027 s on 16 vCPUs (AMD EPYC).", "r²SCAN+rVV10 states of a free atom in the DFT code (1 atoms): 113 s on 8 vCPUs (AMD EPYC).", "r²SCAN+rVV10 single points for the adatom's vibrations in the DFT code, 2 runs (65 atoms): 25 to 28 s each on one H100.", "PBEsol relaxation of a bulk metal in the DFT code (1 atoms): 7 s on 8 vCPUs (AMD EPYC).", "PBEsol relaxation of a clean slab, 2 runs (64 atoms): 21 to 217 s each on 16 vCPUs (AMD EPYC).", "PBEsol single point of a clean slab, with the search for lower states, in the DFT code (64 atoms): 193 s on 16 vCPUs (AMD EPYC).", "PBEsol states of a free atom in the DFT code (1 atoms): 70 s on 8 vCPUs (AMD EPYC).", "PBEsol points that settle a minimum, and its search for lower states, in the DFT code, 2 runs (65 atoms): 25 to 27 s each on one H100.", "PBEsol points that settle a saddle, and its search for lower states, in the DFT code (65 atoms): 94 s on one H100.", "RPBE relaxation of a bulk metal in the DFT code (1 atoms): 8 s on 8 vCPUs (AMD EPYC).", "RPBE relaxation of a clean slab, 2 runs (64 atoms): 15 to 217 s each on 16 vCPUs (AMD EPYC).", "RPBE single point of a clean slab, with the search for lower states, in the DFT code (64 atoms): 237 s on 16 vCPUs (AMD EPYC).", "RPBE states of a free atom in the DFT code (1 atoms): 39 s on 8 vCPUs (AMD EPYC).", "RPBE points that settle a minimum, and its search for lower states, in the DFT code, 2 runs (65 atoms): 24 to 25 s each on one H100.", "RPBE points that settle a saddle, and its search for lower states, in the DFT code (65 atoms): 28 s on one H100."]}